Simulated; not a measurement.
{"material": "amorphous Ti₄₀Al₃₅C₂₅", "nominal_atomic_percent": {"Al": 35, "C": 25, "Ti": 40}, "how_its_cells_were_made": "The learned potential PET-MAD-S 1.6 cooled 6 melts of about 100 atoms (starting temperature 3000 to 3300 K) at 82 to 280 K/ps, with its pressure corrected to DFT's, to 45% of their starting temperature, and then to 300 K in a few ps. VASP, in r²SCAN at one k-point, without spin, then relaxed each glass's atoms and volume at 0 K. So fast a quench leaves more disorder than a real glass has, and the composition may really crystallise or unmix.", "cell": "Number 3 of 6. One cell's values scatter about the glass's.", "atoms_in_the_cell": {"Al": 34, "C": 24, "Ti": 39}, "structure": {"method": "A learned potential's quench, relaxed in r²SCAN by VASP.", "cubic_cell_side_angstrom": 11.009, "positions_angstrom": {"Al": [[2.59, 4.85, 10.22], [7.87, 5.63, 3.72], [0.12, 2.21, 8.1], [6.18, 6.58, 5.55], [2.7, 7.4, 10.93], [0.75, 7.08, 6.19], [0.37, 4.34, 1.39], [9.68, 8.99, 8.59], [1.49, 0.71, 1.44], [6.17, 10.93, 3.45], [0.11, 4.47, 6.76], [2.81, 9.58, 5.88], [5.04, 5.5, 3.51], [0.51, 10.54, 10.09], [7.03, 9.69, 9.32], [1.32, 6.58, 2.11], [10.93, 9.85, 6.32], [1.8, 2.62, 5.55], [3.73, 10.05, 3.55], [3.13, 1.92, 3.34], [4.37, 7.6, 7.15], [1.73, 9.03, 8.32], [8.37, 5.25, 6.44], [1.63, 1.91, 10.04], [9.21, 7.78, 5.8], [2.38, 4.47, 3.37], [4.01, 5.59, 1.22], [7.44, 1.31, 5.36], [8.81, 3.96, 1.98], [9.58, 10.62, 4.1], [9.81, 6.38, 8.37], [9.02, 3.35, 4.68], [9.04, 0.62, 9.31], [10.3, 1.37, 5.9]], "C": [[5.14, 9.58, 0.27], [5.35, 10.59, 10.26], [3.95, 1.16, 7.75], [7.14, 3.74, 0.75], [7.19, 7.77, 1.5], [6.85, 3.2, 8.94], [8.35, 8.56, 1.37], [9.77, 6.0, 10.4], [9.29, 7.05, 3.89], [4.88, 3.34, 6.51], [1.94, 9.19, 4.03], [2.72, 6.83, 6.27], [4.02, 5.1, 8.71], [0.12, 8.15, 1.62], [6.41, 0.99, 1.85], [9.65, 2.71, 9.49], [4.74, 2.37, 0.39], [8.6, 0.53, 0.36], [7.32, 8.38, 5.74], [0.39, 7.58, 8.24], [10.59, 0.67, 2.46], [6.75, 5.99, 9.78], [3.45, 8.2, 8.96], [6.07, 0.06, 6.41]], "Ti": [[5.35, 4.0, 10.27], [7.84, 8.54, 3.53], [0.01, 8.31, 3.8], [0.07, 2.46, 3.27], [6.88, 1.8, 10.84], [7.93, 10.2, 6.83], [2.05, 0.49, 7.58], [4.29, 1.11, 5.66], [1.91, 9.11, 1.81], [7.22, 7.52, 7.81], [8.18, 4.49, 10.05], [10.72, 5.49, 4.11], [10.98, 4.34, 9.71], [6.66, 5.73, 1.13], [5.93, 1.89, 7.6], [8.55, 2.89, 7.69], [9.89, 9.92, 1.4], [8.16, 7.43, 10.47], [4.16, 1.31, 9.76], [10.2, 1.93, 0.39], [9.49, 6.82, 1.77], [4.89, 6.81, 9.77], [2.95, 7.35, 4.25], [7.08, 10.14, 0.93], [6.01, 4.82, 7.8], [1.24, 0.12, 4.21], [2.26, 6.4, 8.25], [3.22, 3.26, 7.95], [4.49, 0.44, 1.28], [0.15, 7.57, 10.49], [4.72, 10.15, 7.99], [5.58, 9.31, 5.43], [5.74, 2.96, 2.16], [2.92, 3.04, 0.98], [3.27, 9.79, 10.4], [8.36, 1.31, 2.45], [4.93, 8.28, 1.72], [3.7, 4.94, 5.87], [6.34, 3.76, 5.16]]}}, "density": {"method": "The volume that VASP's r²SCAN gave after the learned potential's quench.", "known_error": "Against 31 measured amorphous metals it was 3% high on average, and its root-mean-square error in a change was 9%.", "g_per_cm3": 3.82}, "resistivity": {"method": "Calculated by the Kubo–Greenwood formula, in r²SCAN without spin, by our plane-wave PAW DFT code, at 500 eV on a shifted 3×3×3 mesh. The formula's delta function is broadened to a half-width of 0.1 eV at 1/e of its height. The conductivity is averaged over the axes. The structure is VASP's relaxed one, with no thermal motion, so the temperature enters only by the Fermi function. Spin–orbit coupling, localisation beyond the cell, and a real sample's impurities, voids and surfaces are left out.", "known_error": "It narrowly missed our bar on 93 measured amorphous metals with under 40% of Mn, Fe and Co. It was about 10% low on average, and the root-mean-square error of the logarithm was 26% (32% among films), against 53% for one constant. By a split made afterwards, the 71 that are based on transition metals give 21% against 28%, with 83% of clearly different pairs in the right order, where our bar is 85%. All ten that measure over 300 µΩ cm came out at 0.4 to 0.7 of that. Only one of the 93 held nitrogen, and none was a boride or phosphide of an early transition metal.", "cautions": ["Some of these results are doubtful; see the notes after them."], "at_300_k_microohm_cm": 242.0, "at_other_broadenings_microohm_cm": {"0.05 eV": 285.0, "0.2 eV": 221.0, "0.4 eV": 206.0}, "notes_on_the_results": {"cautions": ["In this cell, the program found no broadening at which the conductivity is level at 300 K.", "The ten checked alloys that were calculated at over 200 µΩ cm came out at 0.5 to 1.4 of their measured values, and mostly too low."]}}, "density_of_states": {"method": "Our sums over the same levels, in r²SCAN without spin, by our plane-wave PAW DFT code, each broadened by exp(−x²/s²) with s = 0.15 eV, and counting both spins.", "known_error": "It wasn't checked against measurements. A measured Sommerfeld coefficient is larger than the bare one, by the electrons' coupling to vibrations and spins.", "at_the_fermi_level_per_ev_and_atom": 0.48}, "run_times": ["r²SCAN ground state and Kubo–Greenwood sums in our DFT code (97 atoms): 120 s on 16 vCPUs (AMD EPYC)."]}